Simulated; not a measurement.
{"formula": "Gd(IO3)3", "space_group": "P2_1/c", "property": "magnetic ground state among collinear orders", "method": {"name": "r²SCAN", "program": "dft", "known_error": "On compounds whose moments are Gd's in our tests, it told rightly whether a magnet has a net moment or is an antiferromagnet in 74 of 88, and gave a net moment to 14 of the 68 antiferromagnets. Its competing phases and elements may have used any of our builds. Put on one zero, their energies agreed within 0.13 meV per atom in nine of ten, but about one magnetic run in fifty ended in another state."}, "notes": ["The moments are spins alone, and a site's is that within a sphere whose radius is about 0.4 of its atom's shortest bond.", "The values with spin–orbit coupling rest on a further run, with no atom moved and the spins started along c. All the others leave it out.", "The gap in r²SCAN is typically 20 to 30% too narrow, by our tests."], "caution": "Some of these results are doubtful; see the notes after them.", "structure": {"cell": {"a": 8.782, "b": 6.007, "c": 16.628, "beta": 114.61}, "sites": [["Gd", "4e", 0.1444, 0.2174, 0.102], ["I", "4e", 0.0744, 0.1858, 0.3545], ["I", "4e", 0.3574, 0.6458, 0.5216], ["I", "4e", 0.4182, 0.5964, 0.8012], ["O", "4e", 0.0579, 0.0565, 0.6924], ["O", "4e", 0.0923, 0.6081, 0.6697], ["O", "4e", 0.112, 0.1144, 0.4669], ["O", "4e", 0.1307, 0.6165, 0.4896], ["O", "4e", 0.3409, 0.588, 0.8869], ["O", "4e", 0.3429, 0.1771, 0.2557], ["O", "4e", 0.3552, 0.0733, 0.9435], ["O", "4e", 0.3653, 0.0087, 0.6352], ["O", "4e", 0.3973, 0.027, 0.1186]], "relaxed_in": "r²SCAN", "starting_structure": "a calculated one from the Materials Project"}, "values": {"magnetic_order": "ferromagnetic", "kind_of_order_is_decided_in_this_method": false, "net_moment_μB_per_formula_unit": 7.0, "magnetisation_T": 0.41, "site_moments_μB": {"Gd": 6.88}, "with_spin_orbit": {"sizes_of_spin_moments_μB": {"Gd": 6.86}, "net_spin_moment_μB_per_formula_unit": 6.97}, "without_it_on_the_same_k_points": {"sizes_of_spin_moments_μB": {"Gd": 6.88}, "net_spin_moment_μB_per_formula_unit": 7.0}, "list_of_orders": [{"order": "spins opposed in none of the Gd–Gd pairs at 4.19 Å, none at 4.72 Å, all at 6.83 Å and none at 7.08 Å", "energy_meV_per_magnetic_atom": 0.0}, {"order": "spins opposed in none of the Gd–Gd pairs at 4.19 Å, none at 4.72 Å, all at 6.83 Å and all at 7.08 Å", "energy_meV_per_magnetic_atom": 0.0}, {"order": "parallel spins", "energy_meV_per_magnetic_atom": 0}, {"order": "spins opposed in none of the Gd–Gd pairs at 4.19 Å, none at 4.72 Å, none at 6.83 Å and all at 7.08 Å", "energy_meV_per_magnetic_atom": 0.0}, {"order": "spins opposed in all of the Gd–Gd pairs at 4.19 Å, none at 4.72 Å, half at 6.83 Å and half at 7.08 Å", "energy_meV_per_magnetic_atom": 0.1}]}, "ground_state": {"method": "r²SCAN", "program": "dft", "energy_above_hull_meV_per_atom": 0}, "notes_on_the_results": {"notes": ["By their coarse meshes of k-points, the list's energies can be several meV off.", "The lowest orders that were compared lie within 1 meV per magnetic atom of each other, so in this method the crystal would order only below about 10 K, if at all, unless other pairs of spins couple more strongly.", "The magnetic order is undecided, since the lowest states are too close to rank with confidence. One of them has opposed spins and no net moment, and the values are for another.", "This is the lowest state found from 12 collinear starts. The list's distances and energies, per Gd, are from rougher runs with fewer k-points, on the structure relaxed from parallel spins. The list leaves out further states, from 0.0 up."]}}